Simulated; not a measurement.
{"film": "amorphous In–Ga oxide (In:Ga = 1:5)", "defect": "one H in an oxygen vacancy", "method": "Plane-wave PAW DFT in VASP 6.6.1, with the potentials In_d, Ga_d_GW, Zn, O and H, at 450 eV, in a periodic amorphous cell of about 72 metal atoms, made self-consistent at the one k-point (¼, ¼, ¼). Each run begins with a rough one in PBEsol, which in a charged cell gives a BRMIX warning, as it starts from neutral atoms. Every run is a single point at a structure that r²SCAN relaxed in our DFT code, in a cell that a learned potential had quenched. A defect's structure is a minimum from a search about one site. It needn't be the lowest there, nor its charge the stable one. The cell has one defect for about 100 O, and a uniform background cancels any charge. Its O are matched to the perfect film's by the least movement, which also names any vacant site, and a distance from the defect is from the nearest of that site and its H. r²SCAN and LAK are meta-GGAs, and HSE06 is a screened hybrid. A hyperfine coupling, as ESR or ENDOR sees it, is between the cell's one unpaired electron and a nucleus, with the atoms at rest, scalar relativity and no spin–orbit coupling. It has an isotropic (Fermi contact) part and a dipolar one, and its principal values include both. The core's polarisation is included for O, and left out for the metals. The nuclear g-factors are 5.586 for ¹H, −0.758 for ¹⁷O, 1.231 for ¹¹⁵In, 1.344 for ⁶⁹Ga and 0.350 for ⁶⁷Zn, from PySCF's table. An atom's spin is that within its own sphere, so the atoms' spins add up to less than one, and H's small sphere holds only about 37% of a neutral H atom's. The spread is the share of the atoms over which the spin lies, by the participation ratio of their spins' sizes. The pattern's standard deviation is that in field of all the ESR lines together, resolved splittings included, from the couplings of all the cell's In, Ga and H, taken as those isotopes, over all directions, at a g of 2 and in a much greater field. It isn't one line's width, and where one nucleus gives most of it, ESR may see separate lines. In, Ga and Zn count as bonded to O within 2.65, 2.35 and 2.5 Å, and to H within 2.45, 2.2 and 2.25, and H to O within 1.3.", "film's_making": "The film is modelled by 8 cubic, periodic and stoichiometric cells of 180 atoms, with no surface and no hydrogen of their own. A learned potential cooled each from a melt, at 10 K/ps from 1,900 to 700 K, at no pressure. r²SCAN relaxed the cells to zero pressure, though a cube keeps a shear stress of about 1 GPa, and aged them: it put a vacancy (neutral, and +2) or a proton at each O, or a hydride beside each metal atom, relaxed, undid that and relaxed again, and kept any form that was over 0.04 eV lower with no O–O or metal–metal bond. A wider search can still find lower ones. A sputtered or ALD film isn't made so, and its structure may differ.", "known_errors": "Such a form is almost never the stable one, and many sites have none. Of about 2,100, 99% lay over the mean of the two neighbouring charges in HSE06, and a neutral H atom by 1.7 to 3.2 eV. In eight small radicals in r²SCAN, each element's largest principal values were on average within 3% of those of PySCF with all electrons. In another, whose spin lies in a p orbital of O, r²SCAN's isotropic part there was 50% too large, and HSE06's 4%. At a Zn with spin in its d shell, the core's term that is left out can exceed the isotropic coupling. In six defects' cells in r²SCAN, four k-points moved the largest isotropic coupling by at most 3%, though in three the gap closed, so a larger cell, which wasn't tried, might not hold the electron so. LAK's and HSE06's values are at r²SCAN's structure, and would differ at their own. No second code has repeated a film.", "lab_check": "Against the largest principal values at ten nuclei, of interstitial Zn in ZnSe, H in CaF₂, muonium in MgO and the radicals ZnH, GaO and InO, HSE06's median miss was 5%, with eight within 30%, which passes our bars of 15% and three quarters. r²SCAN's was 5%, and LAK's 6%. But the only Ga and In among them, in GaO and InO, were 46 and 68% too small in HSE06, 30 and 44% in r²SCAN, and 10 and 12% in LAK. We found no measured coupling of a vacancy, or in a film.", "series": "Hyperfine couplings: single H atoms in oxygen vacancies in amorphous In–Ga oxide (In:Ga = 1:5)", "cell": {"name": "cell 1, site 151, from a later search", "atoms_with_no_defect": "In12 Ga60 O108", "side_Å": 12.97, "film's_density_g/cm³": 5.5}, "charge": "0", "hydrogen_is": "H on metal", "metals_about_the_vacant_site_in_the_perfect_film": "Ga3", "atoms_within_4_Å_of_the_defect_or_described_below,_by_their_numbers_in_this_cell,_xyz_in_Å": "the vacant site: -0.33 0.26 -1.91; H 179: 0.00 0.00 0.00; Ga 71: -1.04 -1.09 -0.46; Ga 58: -1.69 0.10 -3.12; Ga 55: 0.75 2.09 -1.80; O 98: -2.40 0.06 0.57; O 79: -2.20 -1.41 -2.00; Ga 46: -1.59 1.71 0.92; O 176: -0.49 2.45 -0.42; O 168: 0.41 -2.19 -1.22; O 154: -0.71 -1.21 -4.20; O 76: -2.82 1.43 -2.16; O 156: 2.43 -1.35 0.96; O 165: 2.25 1.53 -2.68; O 85: -1.39 -2.57 0.70; O 170: -0.30 3.03 -3.15; O 127: -0.73 1.60 2.57; In 3: 0.94 -2.40 -3.17; Ga 57: 2.09 -2.43 -0.49; O 118: -1.62 1.37 -4.69; O 122: 3.11 1.35 -0.22; Ga 56: -2.13 3.05 -2.70; O 92: 1.90 -1.15 -4.48; Ga 53: -1.06 -2.51 2.48; Ga 64: 3.49 0.12 1.20; Ga 50: 1.11 1.92 3.01; Ga 51: -0.17 2.54 -4.96; O 125: 2.76 1.44 2.25; Ga 49: 0.47 -0.50 -5.63; Ga 29: 2.59 2.86 0.77; O 157: 1.05 1.28 -5.52; Ga 37: -4.67 1.51 -1.62; Ga 33: -2.88 -3.01 -2.75", "about_this_form": ["In r²SCAN this form's highest filled level lies over the conduction edge or within 0.3 eV of it, so in a larger cell the band may take its electrons."], "electrons": "one more than O²⁻, OH⁻, H⁻ and H₂ need", "spin's_spread": {"r²SCAN": 0.046, "LAK": 0.045, "HSE06": 0.039}, "atom_with_the_most_spin_in_its_sphere": {"r²SCAN": "Ga 58", "LAK": "Ga 58", "HSE06": "Ga 58"}, "nuclei,_which_are_any_H_and_the_atoms_with_the_most_spin_or_contact_density": [{"nucleus": "¹H of atom 179", "neighbours_(and_how_many_O_each_metal_has)": "Ga at 1.58 Å (4 O); nearest O at 2.46 and 2.54 Å", "spin_in_s,_p_and_d": {"r²SCAN": "0.019 0.000 0.000", "LAK": "0.019 0.000 0.000", "HSE06": "0.016 0.000 0.000"}, "isotropic_coupling_MHz": {"r²SCAN": 75.9, "LAK": 75.1, "HSE06": 63.1}, "principal_values_MHz": {"r²SCAN": [73.5, 74.7, 79.5], "LAK": [72.7, 73.7, 78.9], "HSE06": [60.3, 61.6, 67.4]}}, {"nucleus": "⁶⁹Ga of atom 58", "neighbours": "O at 1.95, 1.96, 1.99 and 2.02 Å; nearest metal Ga at 2.99 Å", "from_the_defect_Å": 1.83, "in_the_perfect_film": "O at 1.90, 1.95, 1.98, 1.98 and 1.98 Å; nearest metal Ga at 2.79 Å", "moved_from_there_Å": 0.08, "spin_in_s,_p_and_d": {"r²SCAN": "0.096 0.067 0.013", "LAK": "0.095 0.068 0.013", "HSE06": "0.100 0.070 0.015"}, "isotropic_coupling_MHz": {"r²SCAN": 1911, "LAK": 1907, "HSE06": 1970}, "principal_values_MHz": {"r²SCAN": [1864, 1866, 2004], "LAK": [1854, 1856, 2011], "HSE06": [1920, 1921, 2068]}}, {"nucleus": "⁶⁹Ga of atom 55", "neighbours": "O at 1.82, 1.90, 1.95 and 1.99 Å; nearest metal Ga at 2.90 Å", "from_the_defect_Å": 2.13, "in_the_perfect_film": "O at 1.84, 1.91, 1.92, 1.97 and 2.17 Å; nearest metal Ga at 2.97 Å", "moved_from_there_Å": 0.23, "spin_in_s,_p_and_d": {"r²SCAN": "0.027 0.024 0.009", "LAK": "0.025 0.022 0.009", "HSE06": "0.025 0.025 0.010"}, "isotropic_coupling_MHz": {"r²SCAN": 526, "LAK": 500, "HSE06": 482}, "principal_values_MHz": {"r²SCAN": [506, 510, 564], "LAK": [477, 481, 542], "HSE06": [461, 465, 521]}}, {"nucleus": "¹⁷O of atom 154", "neighbours_(and_how_many_O_each_metal_has)": "Ga at 1.96 Å (4 O), Ga at 1.98 Å (5 O), Ga at 2.07 Å (6 O), In at 2.28 Å (5 O)", "from_the_defect_Å": 2.75, "in_the_perfect_film": "Ga at 1.98 Å (5 O), Ga at 1.98 Å (5 O), Ga at 2.02 Å (6 O), In at 2.29 Å (5 O)", "moved_from_there_Å": 0.11, "spin_in_s,_p_and_d": {"r²SCAN": "0.006 0.034 0.000", "LAK": "0.006 0.038 0.000", "HSE06": "0.006 0.033 0.000"}, "isotropic_coupling_MHz": {"r²SCAN": -53.4, "LAK": -53.6, "HSE06": -54.6}, "principal_values_MHz": {"r²SCAN": [-46.4, -46.6, -67.4], "LAK": [-46.4, -46.5, -68.0], "HSE06": [-47.5, -47.7, -68.6]}}, {"nucleus": "¹⁷O of atom 76", "neighbours_(and_how_many_O_each_metal_has)": "Ga at 1.85 Å (4 O), Ga at 1.93 Å (5 O), Ga at 1.99 Å (4 O)", "from_the_defect_Å": 2.76, "in_the_perfect_film": "Ga at 1.84 Å (4 O), Ga at 1.91 Å (5 O), Ga at 1.98 Å (5 O)", "moved_from_there_Å": 0.09, "spin_in_s,_p_and_d": {"r²SCAN": "0.008 0.027 0.000", "LAK": "0.008 0.029 0.000", "HSE06": "0.009 0.027 0.000"}, "isotropic_coupling_MHz": {"r²SCAN": -79.2, "LAK": -77.3, "HSE06": -82.0}, "principal_values_MHz": {"r²SCAN": [-73.4, -74.0, -90.2], "LAK": [-71.3, -71.8, -88.7], "HSE06": [-76.0, -76.5, -93.5]}}, {"nucleus": "⁶⁹Ga of atom 37", "neighbours": "O at 1.89, 1.91, 1.93, 1.99 and 2.09 Å; nearest metal Ga at 2.94 Å", "from_the_defect_Å": 4.52, "in_the_perfect_film": "O at 1.89, 1.91, 1.91, 1.98 and 2.10 Å; nearest metal Ga at 2.95 Å", "moved_from_there_Å": 0.02, "spin_in_s,_p_and_d": {"r²SCAN": "0.007 0.005 0.001", "LAK": "0.006 0.005 0.001", "HSE06": "0.007 0.005 0.001"}, "isotropic_coupling_MHz": {"r²SCAN": 143, "LAK": 126, "HSE06": 126}, "principal_values_MHz": {"r²SCAN": [140, 140, 150], "LAK": [123, 123, 134], "HSE06": [123, 123, 133]}}, {"nucleus": "⁶⁹Ga of atom 33", "neighbours": "O at 1.81, 1.87, 1.88 and 1.89 Å; nearest metal Ga at 2.95 Å", "from_the_defect_Å": 4.23, "in_the_perfect_film": "O at 1.80, 1.86, 1.86 and 1.88 Å; nearest metal Ga at 2.93 Å", "moved_from_there_Å": 0.14, "spin_in_s,_p_and_d": {"r²SCAN": "0.005 0.003 0.000", "LAK": "0.004 0.003 0.000", "HSE06": "0.004 0.003 0.000"}, "isotropic_coupling_MHz": {"r²SCAN": 99, "LAK": 88, "HSE06": 87}, "principal_values_MHz": {"r²SCAN": [97, 97, 104], "LAK": [86, 86, 93], "HSE06": [85, 85, 92]}}], "ESR_pattern's_standard_deviation_mT": {"whole": {"r²SCAN": 80.5, "LAK": 79.5, "HSE06": 81.7}, "without_the_nucleus_that_adds_most": {"r²SCAN": 25.4, "LAK": 22.7, "HSE06": 21.9}}, "run_times": ["r²SCAN single point with spin, and hyperfine couplings, in VASP (180 atoms): 1,435 s on 16 vCPUs (Intel Xeon).", "LAK single point with spin, and hyperfine couplings, in VASP (180 atoms): 2,465 s on 16 vCPUs (AMD EPYC).", "HSE06 single point with spin, and hyperfine couplings, in VASP (180 atoms): 4,379 s on 32 vCPUs (AMD EPYC)."]}